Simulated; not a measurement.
{"formula": "Bi2CoSnO6", "space_group": "P2_1/c", "property": "electric field gradients and quadrupole couplings", "method": {"name": "r²SCAN+U (U = 2.3 eV on Co)", "program": "dft", "known_error": "In our tests on 74 crystals, none a known magnet or with a U, 83 quadrupole couplings lay typically 10% from the measured ones, but small ones can be far off, and in four salts with nearly degenerate d orbitals Fe's Mössbauer splittings were mostly 1.6 to 3 times too large."}, "notes": ["The gradients are for atoms at rest. Vzz is the tensor's principal value of largest size. A coupling is the size of eQVzz/h, for the isotope's tabulated quadrupole moment Q (Stone, IAEA, INDC(NDS)-0833, 2021, and for Bi arXiv:2503.19488). A site's number counts its element's sites in the structure's order. The gradients are calculated with harder PAW data than usual, which can change the gradients at elements other than Bi by about a tenth.", "Spin–orbit coupling is left out, which can move the gradients at and beside Bi and Sn. In our tests it moved some heavy elements' by next to nothing, and Bi's in Bi₂Se₃ by over half.", "The gradients are those of the magnetic state, whose order, uneven filling of the orbitals or slight distortion can give a site a gradient or an asymmetry that the structure's symmetry forbids. Where it makes a site's atoms differ, the largest is given. An NQR line leaves out the hyperfine field of that order, which would split it.", "The remaining notes are on the crystal's structure and ground state.", "In our tests on oxides, the gap in r²SCAN with a U missed measured ones by 0.5 eV on average, and was about as often too wide as too narrow.", "With spin–orbit coupling a gap in r²SCAN+U is usually too narrow, so it needn't be nearer the real one than the gap without.", "r²SCAN+U can choose the wrong magnetic order, or give one to a crystal that really has none."], "caution": "Some of these results are doubtful; see the notes after them.", "values": {"sites": {"Bi": {"Vzz_1e21_V_per_m2": -11.4, "asymmetry": 0.89, "Vzz_axis": "at 35° to its shortest bond (to O)", "isotope": "209Bi", "quadrupole_coupling_size_MHz": 116, "highest_NQR_line_MHz": 18.0}, "Co": {"Vzz_1e21_V_per_m2": 9.92, "asymmetry": 0.37, "isotope": "59Co", "quadrupole_coupling_size_MHz": 101, "highest_NQR_line_MHz": 21.3}, "Sn": {"Vzz_1e21_V_per_m2": 2.01, "asymmetry": 0.61}, "O1": {"Vzz_1e21_V_per_m2": 4.46, "asymmetry": 0.78, "isotope": "17O", "quadrupole_coupling_size_MHz": 2.76, "highest_NQR_line_MHz": 0.757}, "O2": {"Vzz_1e21_V_per_m2": 4.97, "asymmetry": 0.56, "isotope": "17O", "quadrupole_coupling_size_MHz": 3.08, "highest_NQR_line_MHz": 0.876}, "O3": {"Vzz_1e21_V_per_m2": -5.1, "asymmetry": 0.44, "isotope": "17O", "quadrupole_coupling_size_MHz": 3.15, "highest_NQR_line_MHz": 0.913}}}, "structure": {"cell": {"a": 5.52, "b": 5.895, "c": 9.603, "beta": 124.59}, "sites": [["Bi", "4e", 0.2408, 0.0475, 0.751], ["Co", "2a", 0, 0, 0], ["Sn", "2d", 0.5, 0, 0.5], ["O", "4e", 0.1361, 0.1825, 0.4506], ["O", "4e", 0.2743, 0.696, 0.4475], ["O", "4e", 0.3668, 0.0367, 0.2507]], "relaxed_in": "r²SCAN+U (U = 2.3 eV on Co)", "starting_structure": "a calculated one from the Alexandria database"}, "ground_state": {"method": "r²SCAN+U", "program": "dft", "energy_above_hull_meV_per_atom": 50, "magnetic_order": "antiferromagnetic"}, "notes_on_the_results": {"notes": ["By Löwdin's projections, Bi's p orbital along the axis of Vzz holds 0.54 electrons, and the two across it 0.53 each on average. These counts move charge from anions to cations, so they compare only between sites with like neighbours, and to about 0.03 electron. In our tests an imbalance of under 0.2 electron followed the gradient poorly.", "Where the asymmetry is near 1, Vzz's sign and axis say little.", "The remaining notes are on the crystal's structure and ground state.", "The electrons with a U may settle in several states, and this is the lowest that a search found in this cell.", "The ground state's band edges weren't searched for again with spin–orbit coupling, so its gap with that may be too wide."]}, "run_times": {"this_property": ["r²SCAN+U single point with electric field gradients (40 atoms, 96 k-points, spin-polarised, 800 eV cutoff): 3.3 min on 32 vCPUs (AMD EPYC).", "r²SCAN+U single point (40 atoms, 96 k-points, spin-polarised): 2.7 min on 16 vCPUs (AMD EPYC).", "Together these used 2.5 vCPU-hours."]}}